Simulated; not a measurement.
{"property": "adsorption energy", "adsorbate": "BuPO3H2", "adsorbate_name": "butylphosphonic acid", "adsorbate_formula": "C4H11O3P", "surface": "bare Cu(111)", "series": ["Adsorption of butyl compounds, BuX, on bare Cu(111), changing the head group X", "Adsorption of BuPO3H2 on the close-packed faces of bare metals, changing the metal", "Adsorption of BuPO3H2 on the metals, nitrides and oxides that meet in selective deposition, changing the surface"], "definition": "The energy of the slab with one adsorbate, less those of the relaxed clean slab and the free adsorbate, so that a negative one means binding. It has no zero-point, thermal or spin–orbit term.", "method": "Plane-wave PAW DFT, with a dipole correction and Gaussian smearing of 0.2 eV, extrapolated to none. r²SCAN+rVV10 relaxed the slabs at a cutoff of 570 eV with a shifted 2×2 mesh, and their energies are single points with a shifted 3×3 mesh. rev-vdW-DF2 and vdW-DF2 each relaxed the lowest structure and its references again, with no search of its own (so a looser form may be lower in it) and with the slab scaled to its own lattice, at 510 eV (570 for vdW-DF2). The free adsorbate is in a box, at Γ with 0.01 eV of smearing, relaxed from a conformer that the learned potential OrbMol chose. The DFT code's cutoffs are the middle of a smooth edge, and its single points have its search for lower electronic states. The slab's runs have no spin.", "slab": "The slab was cut from the bulk crystal, with 4 atomic layers. The lowest 2 are held at the bulk's places. Its pattern was then repeated in a wider cell. Its cell has 108 Cu, and one adsorbate on one side, which is 0.67 per nm².", "search": "The learned potential PET-MAD with D3 and another learned potential proposed poses from 240 starts and 48 further moves. DFT took a few steps in 10 trials, and went on to relax 4. The search was for the whole molecule, and didn't look for its reactions, whose products may lie much lower. Starts were put in contact, so a barrier may lie between the gas and a structure here.", "known_errors": "Against 16 measured energies of NH₃ and small organic molecules on Cu, Ag, Au and Pt, r²SCAN+rVV10 failed our check. It missed them by 0.22 eV on average (31% of their mean), always binding too strongly, and changes between like cases by 0.22 eV (42%). The other methods' errors in the energies were 11% in rev-vdW-DF2, 34% in vdW-DF2 and 55% in RPBE (4 cases). None of those adsorbates had P. Against the RPA on its own structures, on Cu, Ru, Mo and TiN, r²SCAN+rVV10 bound molecules more strongly by 0.42 eV on average (44%, in 38 cases), and atoms and radicals by 0.45 eV (12%, in 17). rev-vdW-DF2 did so by 21% and 13%. In 70 random cases, two searches that were at least as thorough as this one differed by over 0.05 eV in five (by up to 1.2 eV, or about 50%), and in a sixth only one of them found a minimum with the molecule whole. So a lower structure is missed in a few per cent or more. In 25 cases, 1.3 to 2 times the area moved the energy by 0.02 eV on average (1%), and 0.19 at most. On ten metallic faces two more held layers moved CO's and O's energies by 0.06 eV on average (2%), and by 0.13 at most.", "adsorption_energy_eV": {"r²SCAN+rVV10": -1.35, "rev-vdW-DF2": -1.05, "vdW-DF2": -0.82}, "agreement": "The 3 functionals agree on the sign. They span 0.53 eV, or 39% of r²SCAN+rVV10's value.", "log10_of_the_desorption_rate_per_s": {"about": "Only an estimate, which takes the binding energy for the barrier. Its prefactor of 1e16 per second is assumed, and could be off by two or three powers of ten. Each 0.1 eV of error in the energy is about another, and r²SCAN+rVV10 mostly binds too strongly, so the true rate is probably higher, and may lie outside the range. A reaction may come first.", "150 °C": {"r²SCAN+rVV10": 0, "range_over_the_functionals": [0, 6]}, "300 °C": {"r²SCAN+rVV10": 4, "range_over_the_functionals": [4, 9]}}, "in_r²SCAN+rVV10": {"geometry": {"about": "A bond here is a distance within 0.4 Å of the sum of two covalent radii, or 0.3 Å with H.", "binding": "1 of its O is bonded to 1 Cu of the surface.", "bonds_to_the_surface": {"adsorbate O (which had bonds to 1 P) to surface Cu": {"ang": [2.02], "bond_index_ICOBI": [0.14]}}, "height_of_its_lowest_O_over_the_outermost_Cu_ang": 2.14, "its_most_changed_bonds_free_and_adsorbed_ang": {"P–O": [[1.468, 1.495], [1.601, 1.579], [1.604, 1.582]], "O–H": [[0.964, 0.983], [0.963, 0.965]]}, "largest_move_in_the_slab_but_for_H_ang": {"Cu": 0.12}, "shortest_distance_to_its_periodic_images_ang": 5.68}, "parts_of_the_energy_eV": {"straining_the_slab": 0.06, "straining_the_adsorbate": 0.12, "between_its_periodic_images_without_the_slab": -0.01, "joining_the_two_in_those_shapes": -1.52}, "rVV10's_term_within_the_whole_eV": -0.55, "bader_charges_e": {"net_on_the_adsorbate's_atoms": -0.05, "at_its_closest_bonds_before_and_after": {"adsorbate O (which had bonds to 1 P)": [-1.54, -1.52], "surface Cu": [-0.03, 0.21]}}, "dipole_of_the_free_adsorbate_debye": 1.45, "work_function_clean_and_covered_eV": [4.94, 4.23], "d_band_centre_of_the_clean_site_from_the_fermi_level_eV": {"Cu": -2.6}, "structure": {"about": "In Å, from the slab's nearest atom, with z along the outward normal.", "cell_ang": [[13.081, 0.0, 0.0], [-6.541, 11.329, 0.0], [0.0, 0.0, 30.0]], "adsorbate": ["C 3.45 4.08 3.46", "C 3.56 2.56 3.41", "C 2.20 1.88 3.39", "C 2.33 0.35 3.34", "P 0.77 -0.49 3.13", "O -0.08 0.04 2.02", "O 1.06 -2.04 3.03", "O 0.08 -0.34 4.54", "H 2.87 4.44 2.60", "H 2.94 4.41 4.37", "H 4.43 4.55 3.42", "H 4.15 2.20 4.27", "H 4.12 2.26 2.51", "H 1.61 2.17 4.26", "H 1.65 2.22 2.51", "H 2.95 0.05 2.49", "H 2.81 -0.05 4.24", "H 1.22 -2.36 2.11", "H -0.87 -0.54 4.52"], "nearest_atoms_of_the_slab": ["Cu 0.00 0.00 0.00", "Cu 0.00 -2.54 -0.15", "Cu 4.36 2.52 -0.12", "Cu 2.20 -1.28 -0.15", "Cu 2.17 -3.77 -0.11", "Cu 2.19 1.28 -0.15", "Cu 2.18 3.79 -0.13", "Cu 4.36 0.00 -0.13", "Cu 0.00 2.55 -0.14", "Cu 4.35 5.04 -0.12", "Cu -2.21 1.27 -0.14", "Cu -2.21 -1.27 -0.14", "Cu 2.17 6.30 -0.12", "Cu -0.01 -5.04 -0.11", "Cu 6.53 1.26 -0.12", "Cu 4.36 -2.52 -0.12", "Cu 6.53 3.78 -0.12"]}}, "as_the_other_functionals_relaxed_it": {"rev-vdW-DF2": {"lattice_longer_by_percent": 1.3, "bond_from_its_O_to_Cu_ang": 2.06}, "vdW-DF2": {"lattice_longer_by_percent": 5.4, "bond_from_its_O_to_Cu_ang": 2.19}}, "orbital_levels_from_the_vacuum_eV": {"about": "An empty level within 1.2 eV of the vacuum is left out.", "r²SCAN+rVV10": {"free_adsorbate": {"highest_filled": -7.17}}}, "runs_below": "They are those on the slab with its adsorbate, and any that ran out of memory. The references' had like inputs, and are left out with their warnings. The first steps were stopped after six on purpose, which the DFT code can call a failure.", "run_times": ["relaxations with a learned potential, and not DFT (127 atoms): 31 s on one shared H100.", "search for poses with the learned potential PET-MAD-S 1.6.0 and D3 (127 atoms): 1,299 s on 16 vCPUs (Intel Xeon).", "r²SCAN+rVV10 first steps from several poses in the DFT code, 3 runs (127 atoms): 1,000 to 1,938 s each on 8 vCPUs (AMD EPYC).", "r²SCAN+rVV10 relaxation, 4 runs (127 atoms): 176 to 960 s each on 8 vCPUs (AMD EPYC).", "r²SCAN+rVV10 single point, 3 runs (127 atoms): 399 to 1,157 s each on 16 vCPUs (AMD EPYC).", "rev-vdW-DF2 relaxation (127 atoms): 1,153 s on 8 vCPUs (AMD EPYC).", "rev-vdW-DF2 single point (127 atoms): 120 s on 16 vCPUs (AMD EPYC).", "run in the DFT code that needed more memory: 205 s on 8 vCPUs (AMD EPYC).", "vdW-DF2 relaxation (127 atoms): 513 s on 16 vCPUs (AMD EPYC).", "vdW-DF2 single point (127 atoms): 119 s on 32 vCPUs (AMD EPYC)."]}